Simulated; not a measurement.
{"formula": "CoP3O9", "space_group": "Pccn", "property": "magnetic ground state among collinear orders", "method": {"name": "r²SCAN+U (U = 2.3 eV on Co)", "program": "dft", "known_error": "On oxides and halides with a U in our tests, it told rightly whether a magnet has a net moment or is an antiferromagnet in 158 of 184, missed measured ordered moments by 0.3 μB on average, and gave an order to 10 of 11 that really have none. Its competing phases and elements may have used any of our builds. Put on one zero, their energies agreed within 0.13 meV per atom in nine of ten, but about one magnetic run in fifty ended in another state."}, "notes": ["The moments are spins alone, and a site's is that within a sphere whose radius is about 0.4 of its atom's shortest bond.", "A label such as O3 counts that element's sites, in the structure's order.", "In our tests on oxides, the gap in r²SCAN with a U missed measured ones by 0.5 eV on average, and was about as often too wide as too narrow."], "caution": "Some of these results are doubtful; see the notes after them.", "values": {"magnetic_order": "antiferromagnetic", "kind_of_order_is_decided_in_this_method": false, "net_moment_μB_per_formula_unit": 0.0, "site_moments_μB": {"Co": [3.09, -3.09], "O3": [0.06, -0.06], "O4": [0.1, -0.1], "O5": [0.05, -0.05]}, "list_of_orders": [{"order": "spins opposed in half of the Co–Co pairs at 5.78 Å, half at 6.19 Å and half at 7.20 Å", "energy_meV_per_magnetic_atom": -18.0}, {"order": "the ground state's order (spins opposed in all of the Co–Co pairs at 5.78 Å, all at 6.19 Å and none at 7.20 Å)", "energy_meV_per_magnetic_atom": -17.9}, {"order": "spins opposed in half of the Co–Co pairs at 5.78 Å, all at 6.19 Å and half at 7.20 Å", "energy_meV_per_magnetic_atom": -17.9}, {"order": "spins opposed in none of the Co–Co pairs at 5.78 Å, all at 6.19 Å and all at 7.20 Å", "energy_meV_per_magnetic_atom": -17.9}, {"order": "parallel spins", "energy_meV_per_magnetic_atom": 0}]}, "structure": {"cell": {"a": 6.311, "b": 10.652, "c": 9.693}, "sites": [["Co", "4a", 0, 0, 0], ["P", "4c", 0.25, 0.25, 0.0727], ["P", "8e", 0.1393, 0.6321, 0.7941], ["O", "4d", 0.25, 0.75, 0.2207], ["O", "8e", 0.0892, 0.1911, 0.6767], ["O", "8e", 0.1116, 0.5298, 0.6914], ["O", "8e", 0.1532, 0.1506, 0.9842], ["O", "8e", 0.2468, 0.6006, 0.9264]], "relaxed_in": "r²SCAN+U (U = 2.3 eV on Co)", "starting_structure": "a calculated one from the Materials Project"}, "ground_state": {"method": "r²SCAN+U", "program": "dft", "energy_above_hull_meV_per_atom": 0}, "notes_on_the_results": {"notes": ["By their coarse meshes of k-points, the list's energies can be several meV off.", "Spins are opposed in all of the Co–Co pairs at 5.78 Å and in all at 6.19 Å. The spins form alternating (011) layers, 3.6 Å apart.", "This is the lowest state found from 15 collinear starts. The list's distances and energies, per Co, are from rougher runs with fewer k-points, on the structure relaxed from parallel spins. With the full k-points, and relaxed only where that promised a gain, this state lies 17.8 meV per Co below parallel spins. Relaxing this order promised next to no gain, so its structure is the one to which the parallel start relaxed. The order that is lowest in the list has no final run to set against this one, so the pattern of the opposed spins is in doubt. The list leaves out further states, from −9.3 up.", "The electrons with a U may settle in several states, and this is the lowest that a search found in this cell."]}}